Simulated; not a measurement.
{"formula": "BaSiTeO6", "space_group": "P-31c", "property": "phonon spectrum", "method": {"name": "harmonic phonons by finite displacements in r²SCAN", "program": "The DFT code for the forces and phonopy 4.13 for the interpolation, with our own scripts for the force constants and sums", "known_error": "In our tests of r²SCAN on insulators without moments, the highest optical frequency at Γ, without any longitudinal shift, was typically 1.3% from the measured one (91 crystals) and the entropy at 298 K 1.2% (62), with nine in ten within about 6 and 4%, but one soft polar mode was 30% too low."}, "notes": ["The force constants are from frozen waves at 4 distinct wavevectors, on a superlattice that is at least 9 Å across.", "The LO–TO splitting is from Born charges and ε∞ found by perturbation theory with r²SCAN.", "On a superlattice under 10 Å across the displacements may be off by 5% or more, since it has few of the long waves on which they rest.", "The sums over the modes are given whether or not the crystal survives to each temperature, and leave out anharmonicity and thermal expansion.", "An instability between the calculated wavevectors could be missed, as could a weak one to a uniform strain.", "The Debye temperature is that of a Debye spectrum with the same mean frequency, and can lie far from the usual one, which rests on the sound waves.", "The dispersion's lines are in the reciprocal axes of the conventional cell, and run from Γ up to the wave that doubles the primitive cell. A point with * is interpolated, which is least sure for the lowest branches, and can make a real mode imaginary. At ζ = 0 the longitudinal modes have their shift for that direction. On a superlattice under 10 Å across, a low mode with * can be off by half or more, as one was in our test of HfVGe.", "The values leave out spin–orbit coupling.", "The remaining notes are on the crystal's structure and ground state.", "The gap in r²SCAN is typically 20 to 30% too narrow, by our tests."], "values": {"has_imaginary_modes": false, "highest_frequency_cm-1": 815, "optical_frequencies_at_gamma_cm-1": [63, 63, 76, 76, 95, 95, 114, 136, 163, 234, 237, 241, 241, 246, 246, 327, 334, 334, 342, 344, 344, 348, 348, 450, 450, 459, 459, 504, 504, 505, 505, 559, 559, 562, 562, 619, 619, 627, 627, 639, 648, 691, 692, 716, 742, 742, 743, 743, 747, 747, 815], "frequencies_at_zone_boundary_cm-1": {"A": [38, 38, 38, 38, 73, 73, 89, 89, 89, 89, 178, 178, 236, 236, 243, 243, 243, 243, 330, 330, 344, 344, 346, 346, 346, 346, 454, 454, 454, 454, 505, 505, 505, 505, 560, 560, 560, 560, 623, 623, 623, 623, 648, 648, 692, 692, 743, 743, 744, 744, 744, 744, 815, 815], "M": [58, 64, 80, 82, 88, 94, 111, 113, 139, 152, 180, 181, 231, 238, 261, 263, 264, 264, 294, 295, 329, 330, 348, 350, 350, 352, 422, 428, 478, 496, 512, 513, 518, 519, 581, 583, 590, 591, 626, 636, 641, 649, 683, 692, 704, 704, 709, 714, 741, 743, 751, 754, 756, 762], "L": [71, 71, 75, 75, 88, 88, 111, 111, 147, 147, 180, 180, 235, 235, 262, 262, 265, 265, 294, 294, 330, 330, 348, 348, 352, 352, 425, 425, 487, 487, 513, 513, 519, 519, 582, 582, 591, 591, 632, 632, 645, 645, 685, 685, 706, 706, 712, 712, 744, 744, 752, 752, 759, 759]}, "dispersion_cm-1": {"(ζ, 0, 0)": {"ζ = 0": [0, 0, 0, 63, 63, 76, 76, 95, 112, 114, 136, 163, 234, 237, 241, 242, 246, 246, 327, 334, 334, 342, 344, 348, 348, 369, 450, 459, 459, 463, 504, 505, 505, 505, 559, 562, 562, 616, 619, 627, 627, 639, 648, 691, 692, 716, 722, 742, 743, 743, 747, 747, 774, 815], "ζ = 1/4*": [42, 61, 71, 77, 85, 93, 93, 114, 117, 130, 158, 170, 213, 214, 248, 253, 257, 258, 309, 315, 326, 328, 356, 358, 371, 373, 437, 440, 464, 471, 506, 510, 515, 517, 558, 560, 620, 623, 623, 629, 634, 639, 641, 699, 702, 707, 717, 730, 741, 745, 746, 751, 771, 774], "ζ = 1/2": [58, 64, 80, 82, 88, 94, 111, 113, 139, 152, 180, 181, 231, 238, 261, 263, 264, 264, 294, 295, 329, 330, 348, 350, 350, 352, 422, 428, 478, 496, 512, 513, 518, 519, 581, 583, 590, 591, 626, 636, 641, 649, 683, 692, 704, 704, 709, 714, 741, 743, 751, 754, 756, 762]}, "(ζ, ζ, 0)": {"ζ = 0": [0, 0, 0, 63, 63, 76, 76, 95, 112, 114, 136, 163, 234, 237, 241, 242, 246, 246, 327, 334, 334, 342, 344, 348, 348, 369, 450, 459, 459, 463, 504, 505, 505, 505, 559, 562, 562, 616, 619, 627, 627, 639, 648, 691, 692, 716, 722, 742, 743, 743, 747, 747, 774, 815], "ζ = 1/3*": [74, 74, 82, 82, 110, 117, 134, 134, 162, 162, 177, 179, 229, 229, 240, 240, 264, 264, 293, 293, 296, 296, 367, 367, 374, 377, 425, 429, 468, 468, 514, 515, 539, 539, 574, 574, 576, 577, 628, 628, 671, 675, 675, 694, 700, 700, 710, 710, 742, 742, 751, 751, 752, 753], "ζ = 1/2": [58, 64, 80, 82, 88, 94, 111, 113, 139, 152, 180, 181, 231, 238, 261, 263, 264, 264, 294, 295, 329, 330, 348, 350, 350, 352, 422, 428, 478, 496, 512, 513, 518, 519, 581, 583, 590, 591, 626, 636, 641, 649, 683, 692, 704, 704, 709, 714, 741, 743, 751, 754, 756, 762]}, "(0, 0, ζ)": {"ζ = 0": [0, 0, 0, 63, 63, 76, 76, 95, 95, 114, 163, 185, 236, 237, 241, 241, 246, 246, 327, 334, 342, 344, 344, 345, 348, 348, 450, 450, 459, 459, 504, 504, 505, 505, 559, 559, 562, 562, 619, 619, 627, 627, 648, 649, 691, 692, 742, 742, 743, 743, 747, 747, 815, 815], "ζ = 1/4*": [20, 20, 38, 54, 54, 82, 82, 93, 93, 102, 169, 183, 236, 237, 241, 241, 245, 245, 327, 332, 343, 345, 345, 345, 347, 347, 451, 451, 458, 458, 504, 504, 505, 505, 559, 559, 561, 561, 621, 621, 626, 626, 648, 649, 691, 692, 743, 743, 743, 743, 746, 746, 815, 815], "ζ = 1/2": [38, 38, 38, 38, 73, 73, 89, 89, 89, 89, 178, 178, 236, 236, 243, 243, 243, 243, 330, 330, 344, 344, 346, 346, 346, 346, 454, 454, 454, 454, 505, 505, 505, 505, 560, 560, 560, 560, 623, 623, 623, 623, 648, 648, 692, 692, 743, 743, 744, 744, 744, 744, 815, 815]}}, "density_of_states": {"bin_width_cm-1": 50, "percent_of_modes": [1, 10, 8, 4, 6, 7, 6, 7, 3, 4, 7, 5, 9, 5, 12, 6, 0]}, "mean_frequency_cm-1": 425, "mean_frequency_by_element_cm-1": {"Ba": 98, "Si": 484, "Te": 264, "O": 496}, "debye_temperature_of_the_mean_frequency_K": 815, "widest_gap_cm-1": 34, "branch_groups": [{"branches": 18, "range_cm-1": [0, 270], "kinetic_energy_percent": {"O": 38, "Ba": 33, "Te": 23}}, {"branches": 8, "range_cm-1": [292, 383], "kinetic_energy_percent": {"O": 80, "Si": 12}}, {"branches": 4, "range_cm-1": [417, 496], "kinetic_energy_percent": {"O": 76, "Si": 18}}, {"branches": 4, "range_cm-1": [502, 539], "kinetic_energy_percent": {"O": 79, "Si": 13}}, {"branches": 20, "range_cm-1": [557, 815], "kinetic_energy_percent": {"O": 83, "Si": 14}}], "zero_point_energy_meV_per_atom": 79.0, "vibrational_free_energy_meV_per_atom": {"50 K": 79, "100 K": 77, "200 K": 69, "298 K": 54, "600 K": -23, "1000 K": -180}, "vibrational_entropy_J_per_K_mol_atoms": {"50 K": 1.5, "100 K": 4.6, "200 K": 11.2, "298 K": 17.2, "600 K": 31.4, "1000 K": 43.3}, "isochoric_heat_capacity_J_per_K_mol_atoms": {"50 K": 2.9, "100 K": 6.5, "200 K": 12.9, "298 K": 17.3, "600 K": 22.4, "1000 K": 24.0}, "isochoric_specific_heat_at_298_K_J_per_g_K": 0.4, "mean_on_site_force_constant_N_per_m": {"Ba": 96, "Si": 445, "Te": 804, "O": 270}, "rms_displacement_along_one_axis_at_298_K_Å": {"Ba": 0.089, "Si": 0.068, "Te": 0.062, "O": 0.082}, "rms_displacement_along_one_axis_at_0_K_Å": {"Ba": 0.038, "Si": 0.041, "Te": 0.029, "O": 0.054}, "rms_displacement_by_axis_at_298_K_Å": {"Ba": {"c": 0.073, "perpendicular to c": 0.096}, "Si": {"c": 0.078, "perpendicular to c": 0.062}, "Te": {"c": 0.072, "perpendicular to c": 0.056}, "O": {"c": 0.088, "perpendicular to c": 0.079}}}, "structure": {"cell": {"a": 4.981, "c": 11.694}, "sites": [["Ba", "2b", 0, 0, 0], ["Si", "2c", "1/3", "2/3", 0.25], ["Te", "2d", "2/3", "1/3", 0.25], ["O", "12i", 0.0186, 0.3964, 0.1603]], "relaxed_in": "r²SCAN", "starting_structure": "a calculated one from the Alexandria database"}, "ground_state": {"method": "r²SCAN", "program": "dft", "energy_above_hull_meV_per_atom": 18, "magnetic_order": "none"}, "notes_on_the_results": {"notes": ["The optical frequencies at Γ are without the shift of the longitudinal modes, which takes none above the highest.", "The zone's boundary is listed only where a wave doubles the cell. The softest mode there has 34% of its kinetic energy on Te, 33% on Ba and 26% on O, and moves the atoms mostly perpendicular to c."]}, "run_times": {"this_property": ["r²SCAN single point (18 atoms, 72 k-points): 33 s on 4 vCPUs (Intel Xeon).", "r²SCAN single point, 47 runs: from 5 s (18 atoms, 72 k-points) to 35 s (36 atoms, 36 k-points) on 16 vCPUs, summing to 18 min.", "r²SCAN DFPT permittivity and Born charges with their ground state (18 atoms, 48 k-points, further k-points of its own for the field's response): 15 s on 16 vCPUs (Intel Xeon).", "phonopy, phonon spectrum and thermal properties from given force constants (18 atoms): 5 s on 4 vCPUs (AMD EPYC).", "phonopy, phonon density of states from given force constants (18 atoms): 3 s on 4 vCPUs (AMD EPYC).", "phonopy, phonon dispersion from given force constants (18 atoms): 2 s on 4 vCPUs (AMD EPYC).", "Together these used 4.8 vCPU-hours."]}}